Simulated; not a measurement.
{"series": "Ti in place of the oxide's cation in the middle of the oxide, for monoclinic HfO₂ between electrodes, by the electrode", "what_changes": "the electrode", "about": "These values are gathered from the members' own records, and the series may have further members that aren't given here. A pair of members is compared in the methods that have both. The methods disagree on it if two put it in opposite orders, each by more than any stated margin, and it's otherwise too close to tell if one is within that margin. Signs are counted likewise. A percentage is null where the mean size is within the margin. Agreement between methods doesn't show that they're right.", "quantities": [{"quantity": "the formation energy at the electrode's Fermi level, with atoms from their elements, in eV", "methods_and_checks": ["Plane-wave PAW DFT, with waves that fade out about a cutoff of 510 eV and end at 561, a shifted 2×2×1 k-mesh and 0.2 eV of Gaussian smearing, extrapolated to none. The meta-GGA r²SCAN relaxed all the atoms, and so did the screened hybrid HSE06 for a defect that was put over 3.5 Å into the oxide. The other values, with the meta-GGA LAK's and the GGA PBEsol's, are single points on r²SCAN's structures. Each functional's last run had a search for lower electronic states, and a free spin unless a note says otherwise. A hybrid gives the oxide the widest gap of these, and is the least suited to the metal. Against 10 measured barriers for electrons, in stacks with stoichiometric interfaces, HSE06 was 1.34 eV off on average (42% of their size), mostly too low. That failed our check, as it did no better between like cases than predicting no change. Against 8 measured barriers for electrons, in stacks with oxidised interfaces, HSE06 was 0.80 eV off on average (25% of their size), mostly too low. That failed our check, as it did no better between like cases than predicting no change. A defect's shift of the barrier had the measured sign in 9 of 9 cases in HSE06, as a median over sites, though 7 of those medians were under 0.1 eV. No formation energy or size of a shift was checked. The members also differ in their sites' own bonding. Each stack has its own density, of 6 to 11 × 10¹³ defects per cm², and no energy is corrected to a lone defect."], "members": [{"member": "Mo(110) with 5.6 more O per nm², on the oxide's (010) face, 10.5 Å from the electrode's outer plane at interface 2, in the monoclinic HfO₂, where Hf161 had seven O", "note": "Its charge state is −1 in HSE06.", "HSE06": 1.53, "LAK": 1.62, "r²SCAN": 1.79}, {"member": "TiN(001) with 3.7 more O per nm², on the oxide's (010) face, 10.6 Å from the electrode's outer plane at interface 2, in the monoclinic HfO₂, where Hf205 had seven O", "note": "Its charge state is −1 in HSE06 and 0 in LAK and r²SCAN. In HSE06 charge 0 is only 0.05 eV higher. ", "HSE06": 1.71, "LAK": 1.61, "r²SCAN": 1.79}, {"member": "TiN(001) with 7.5 more O per nm², on the oxide's (010) face, 10.7 Å from the electrode's outer plane at interface 2, in the monoclinic HfO₂, where Hf206 had seven O", "note": "Its charge state is 0 in HSE06, LAK and r²SCAN.", "HSE06": 1.75, "LAK": 1.61, "r²SCAN": 1.78}, {"member": "TiN(001), on the oxide's (010) face, 10.6 Å from the electrode's outer plane at interface 1, in the monoclinic HfO₂, where Hf204 had seven O", "note": "Its charge state is −1 in HSE06 and LAK. The clean oxide has filled states of its own in its gap, 0.6 eV under the Fermi level in r²SCAN. The electrode has drawn O outwards, so that the oxide's outer layers are rebuilt and have O vacancies of their own. ", "HSE06": 0.85, "LAK": 1.11, "r²SCAN": 1.32}, {"member": "Ti₃AlC(001), on the oxide's (001) face, 8.4 Å from the electrode's outer plane at interface 2, in the monoclinic HfO₂, where Hf197 had seven O", "note": "Its charge state is −1 in HSE06, LAK and r²SCAN. With a free spin HSE06 makes a false magnet of this electrode (0.12 μB on its average atom), which its values here include. In HSE06 and LAK the spins of far atoms differ from the clean stack's, which adds noise to that energy.", "HSE06": 0.66, "LAK": 1.01, "r²SCAN": 1.12}], "agreement": {"margin": 0.05, "all methods": {"on_each_member's_sign": {"agree": 5, "disagree": 0}, "on_each_pair's_order": {"agree": 7, "disagree": 0, "too_close_to_tell": 3}}, "LAK against HSE06": {"on_each_member's_sign": {"agree": 5, "disagree": 0}, "on_each_pair's_order": {"agree": 7, "disagree": 0, "too_close_to_tell": 3}, "mean_difference": 0.092, "mean_absolute_difference_as_percent_of_the_mean_size": 14.5, "mean_absolute_difference_in_changes_between_members_as_percent_of_their_mean_size": 44.1}, "r²SCAN against HSE06": {"on_each_member's_sign": {"agree": 5, "disagree": 0}, "on_each_pair's_order": {"agree": 7, "disagree": 0, "too_close_to_tell": 3}, "mean_difference": 0.26, "mean_absolute_difference_as_percent_of_the_mean_size": 20.0, "mean_absolute_difference_in_changes_between_members_as_percent_of_their_mean_size": 41.4}}}]}